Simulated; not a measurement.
{"formula": "Sc3Zn", "space_group": "P6_3/mmc", "property": "orbital make-up of the electronic states", "method": {"name": "r²SCAN, with Löwdin's projections of the states", "program": "our DFT code", "known_error": "In our tests on 61 crystals, our DFT code and VASP agreed within 0.05 eV on a centre and 1 point on a share nine times in ten, but another choice of orbitals often changes a share by 10 to 60% of itself, and typically moves a centre by 0.1 eV, or by 0.3 for an early metal's d and 0.7 for a metal's p."}, "notes": ["Our DFT code projects the states on free atoms' orbitals, made orthogonal by Löwdin's method, and our own script averages over energy, so counts and shares are approximate.", "A shell's centre is the mean energy of the middle 80% of its filled states, over all its element's atoms, and its marks are the means around their 10% and 90% points. Its count includes its share of the bonds, so a formally empty shell has one too.", "In our tests against measurement (in arXiv:1505.05245 and arXiv:2007.11150), r²SCAN put the d states of Zn and Cd 1.6 to 3.2 eV too high.", "Energies are from the Fermi level, and states are counted down to −17 eV. A shell may have gaps between its marks, so its centre is a mean and needn't be a level. Weight in a distant band can pull a mark far out, and the centre too.", "Densities of states are of both spins, and are converged to about 5%, except beside narrow peaks and in dips. Those at the Fermi level are averaged over about 0.1 eV, so beside a steep edge they take in its tail.", "The rest of the states lies in shells that aren't named, such as most elements' outer s, or in no orbital, as between the atoms. Most metals' empty p shells aren't projected on, so their neighbours' counts and shares take in part of that weight.", "The d shell of Sc is wide enough to take in part of the neighbours' states, so its weight in the filled states and at the Fermi level can be too high."], "caution": "The crystal's structure or ground state is in some doubt; see the notes after the results.", "structure": {"cell": {"a": 6.223, "c": 5.066}, "sites": [["Sc", "6h", 0.8283, 0.6566, 0.25], ["Zn", "2c", "1/3", "2/3", 0.25]], "relaxed_in": "r²SCAN", "starting_structure": "a calculated one from the Alexandria database"}, "values": {"filled_shells": {"Sc 3d": {"electrons_per_atom": 2.0, "centre_eV": -1.05, "lower_mark_eV": -3.0, "upper_mark_eV": -0.2}, "Zn 3d": {"electrons_per_atom": 9.9, "centre_eV": -6.78, "lower_mark_eV": -6.8, "upper_mark_eV": -6.7}}, "states_at_the_fermi_level_per_eV_per_atom": 0.78, "mean_states_per_eV_per_atom_in_ranges_from_the_fermi_level": {"−1.5 to 0 eV": 0.98, "−0.3 to 0 eV": 0.88, "0 to 0.3 eV": 0.94, "0 to 1.5 eV": 1.27}, "shares_at_the_fermi_level_percent": {"Sc 3d": 85, "Zn 3d": 1, "the rest": 15}, "states_at_the_fermi_level_per_eV_per_atom_of_its_element": {"Sc 3d": 0.87, "Zn 3d": 0.017}}, "ground_state": {"method": "r²SCAN", "program": "our DFT code", "energy_above_hull_meV_per_atom": 85, "magnetic_order": "antiferromagnetic", "kind_of_order_is_decided_in_this_method": false}, "notes_on_the_results": {"notes": ["Within 1.5 eV of the Fermi level the density of states, per eV and atom and averaged over about 0.1 eV, is highest (1.82) at +1.40 eV. Within 1.5 eV of the Fermi level it is lowest (0.69) at −1.35 eV.", "The remaining notes are on the crystal's structure and ground state.", "Learned potentials relaxed some other structures of this formula and put them higher, and DFT didn't calculate them, so one may still be lower.", "The magnetic order is undecided, since the lowest states are too close to rank with confidence. DFT often gives a metal weak moments that the real one lacks, so this one's may not be real."]}, "run_times": {"this_property": ["Our DFT code, r²SCAN single point with density of states (16 atoms, 168 k-points, 858-point k-mesh for the density of states, spin-polarised): 93 s on 16 vCPUs (Intel Xeon)."]}}